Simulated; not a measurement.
{"formula": "Ta", "space_group": "Im-3m", "property": "phonon spectrum", "method": {"name": "harmonic phonons by finite displacements in r²SCAN", "program": "The DFT code for the forces and phonopy 4.13 for the interpolation, with our own scripts for the force constants and sums", "known_error": "In our tests on crystals that r²SCAN makes metals without moments, the entropy at 298 K was typically 2% from the measured one and at worst 13% too low (13 crystals), the highest optical frequency at Γ, without any longitudinal shift, typically 4% and at worst 14% (14), and the zone's boundary wasn't tested."}, "notes": ["The force constants are from frozen waves at 14 distinct wavevectors, on a superlattice that is at least 13 Å across.", "The electrons are smeared by 0.15 eV, which weakens any anomaly that comes from the Fermi surface.", "The sums over the modes are given whether or not the crystal survives to each temperature, and leave out anharmonicity, thermal expansion and the electrons' part.", "The k-points can move a metal's low modes far: in our tests a denser mesh raised one by half in one metal, and made a large imaginary one real in another.", "An instability that the Fermi surface causes between the calculated wavevectors could be missed, as could a weak one to a uniform strain.", "The Debye temperature is that of a Debye spectrum with the same mean frequency, and can lie far from the usual one, which rests on the sound waves.", "The dispersion's lines are in the reciprocal axes of the conventional cell, and run from Γ up to the wave that doubles the primitive cell. A point with * is interpolated, which is least sure for the lowest branches, and can make a real mode imaginary.", "The values leave out spin–orbit coupling.", "The remaining notes are on the crystal's structure and ground state.", "A real form can lie above another if it is made at high pressure or temperature. DFT can also misrank two forms, as r²SCAN puts rutile above anatase, and hcp Co above bcc."], "caution": "The crystal's structure or ground state is in some doubt; see the notes after the results.", "structure": {"cell": {"a": 3.305}, "sites": [["Ta", "2a", 0, 0, 0]], "relaxed_in": "r²SCAN", "starting_structure": "a measured one from the Crystallography Open Database"}, "values": {"has_imaginary_modes": false, "highest_frequency_cm-1": 168, "frequencies_at_zone_boundary_cm-1": {"N": [92, 134, 150], "H": [168, 168, 168]}, "dispersion_cm-1": {"(ζ, 0, 0)": {"ζ = 0": [0, 0, 0], "ζ = 1/4": [48, 48, 89], "ζ = 1/2": [110, 110, 141], "ζ = 3/4": [148, 161, 161], "ζ = 1": [168, 168, 168]}, "(ζ, ζ, 0)": {"ζ = 0": [0, 0, 0], "ζ = 1/8*": [17, 36, 66], "ζ = 1/4": [59, 80, 113], "ζ = 3/8*": [91, 128, 135], "ζ = 1/2": [92, 134, 150]}, "(ζ, ζ, ζ)": {"ζ = 0": [0, 0, 0], "ζ = 1/4": [61, 61, 135], "ζ = 1/2": [125, 125, 125], "ζ = 3/4": [98, 142, 142], "ζ = 1": [168, 168, 168]}}, "density_of_states": {"bin_width_cm-1": 10, "percent_of_modes": [0, 0, 1, 1, 2, 2, 3, 4, 6, 16, 8, 7, 8, 15, 20, 4, 3]}, "mean_frequency_cm-1": 114, "debye_temperature_of_the_mean_frequency_K": 219, "widest_gap_cm-1": 0, "zero_point_energy_meV_per_atom": 21.3, "vibrational_free_energy_meV_per_atom": {"50 K": 20, "100 K": 15, "200 K": -11, "298 K": -49, "600 K": -208, "1000 K": -479}, "vibrational_entropy_J_per_K_mol_atoms": {"50 K": 5.5, "100 K": 16.5, "200 K": 31.8, "298 K": 41.4, "600 K": 58.5, "1000 K": 71.2}, "isochoric_heat_capacity_J_per_K_mol_atoms": {"50 K": 11.2, "100 K": 19.8, "200 K": 23.5, "298 K": 24.3, "600 K": 24.8, "1000 K": 24.9}, "isochoric_specific_heat_at_298_K_J_per_g_K": 0.134, "mean_on_site_force_constant_N_per_m": {"Ta": 149}, "rms_displacement_along_one_axis_at_298_K_Å": {"Ta": 0.074}, "rms_displacement_along_one_axis_at_0_K_Å": {"Ta": 0.03}}, "measured": ["The measured heat capacity is 25.4 J/(K·mol of atoms), at 298 K (quoted by the CRC Handbook of Chemistry and Physics, 2000).", "The measured standard entropy is 41.5 J/(K·mol of atoms), at 298 K (quoted by the CRC Handbook of Chemistry and Physics, 2000).", "A measured heat capacity is at constant pressure, and so tends to lie above one at constant volume. It also includes any share of the spins and of the conduction electrons.", "A measured entropy includes any share of the spins and of the conduction electrons, and what expansion adds, which a value at a fixed volume leaves out.", "Measured: Debye temperature 230 K (approximate value).", "Measured: Debye temperature 240 K (low-temperature value).", "Measured: Debye temperature 245 K (representative value).", "Measured: heat capacity 25.7 J/(mol K) (bcc, 298 K).", "Measured: heat capacity 25 J/(mol K) (273 to 373 K).", "Measured: heat capacity 25.7 J/(mol K) (at STP).", "Measured: standard entropy 41.5 J/(mol K) (298 K).", "Measured: standard entropy 9.9 cal/(mol K) (bcc)."], "ground_state": {"method": "r²SCAN", "program": "dft", "energy_above_hull_meV_per_atom": 9, "magnetic_order": "none"}, "notes_on_the_results": {"notes": ["The zone's boundary is listed only where a wave doubles the cell. The softest mode there moves the atoms mostly across the wavevector.", "The spectrum has no gap wider than 6 cm⁻¹.", "The remaining notes are on the crystal's structure and ground state.", "The crystal lies 9 meV per atom above another structure of this formula, a measured one (COD 2105715) in space group P-42_1m."]}, "run_times": {"this_property": ["r²SCAN single point, 4 runs: from 3 s (1 atom, 24×24×24 k-mesh) to 30 s (2 atoms, 6,912 k-points) on 4 vCPUs, summing to 43 s.", "r²SCAN single point, 13 runs: from 15 s (2 atoms, 6,912 k-points) to 2.0 min (8 atoms, 1,728 k-points) on 16 vCPUs, summing to 14 min.", "phonopy, phonon spectrum and thermal properties from given force constants (1 atom): 3 s on 4 vCPUs (AMD EPYC).", "phonopy, phonon density of states from given force constants (1 atom): 2 s on 4 vCPUs (AMD EPYC).", "phonopy, phonon dispersion from given force constants (1 atom): 2 s on 4 vCPUs (AMD EPYC).", "Together these used 3.7 vCPU-hours."]}}